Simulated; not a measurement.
{"material": "C2/m Hf₂Te(100) on Pnma NiGe(001)", "family": "joints between two conductors", "design": {"substrate": "NiGe", "film": "Hf2Te", "fit": 1}, "method": "One abrupt interface between two stoichiometric slabs in vacuum, at 0 K, with the film strained to the substrate. Indices are on the axes of each space group's standard setting. Each crystal was relaxed beforehand in r²SCAN+rVV10 in VASP. The learned potential PET-MAD ranked its faces and endings, and with D3 chose the arrangement, and but for magnetic metals and some other magnets set the film's thinning and inner displacements and each slab's far face, which DFT holds as they are. r²SCAN+rVV10 in our DFT code (PAW, 480 eV, dipole correction) relaxed up to 6 Å on each side of the interface, and the same atoms of each slab alone, for up to three pairs of endings. The values are those of the pair with the highest work of separation less the cost of its two cuts, which is the potential's less what the bare slabs gain in DFT.", "check_against_measurements": {"summary": "The works were compared with published values for 30 pairs. The 6 pairs of solid elements, whose values rest on estimated surface energies, were 0.27 J/m² off (root mean square), but the 24 of a metal on a carbide, nitride or boride, mostly measured as liquid drops and then raised by 28% (the median by which the solid metals' calculated surface energies exceed their liquids' measured surface tensions), were 1.3 J/m² too high on average, and their differences hardly beat predicting none (1.15 against 1.26 J/m²). The work functions of 41 faces, nearly all of elements, were 0.31 eV off, and 0.11 eV too low on average. Works between other compounds, and the distance, are unchecked. About a fifth of the library was added after this comparison: most of its magnets, ordered alloys and semimetals, every crystal of over 24 atoms, and those with Pr, Nd or a noble gas.", "properties": {"work of separation": {"bar": "missed, with an error in a change of 1.18 J/m², against a bar of 0.45 and 1.44 for predicting no change", "least_change_taken_as_resolved": "1.45 J/m²"}, "contact potential": {"bar": "missed, with an error in a change of 0.41 eV, against a bar of 0.30 and 0.82 for predicting no change", "least_change_taken_as_resolved": "0.45 eV"}}}, "warnings": ["Nothing tests how far the two crystals would react in time, or whether this interface could be grown. Other faces, endings or oxygen contents can give very different values."], "substrate": {"formula": "NiGe", "space_group": "Pnma", "lattice_lengths_A": [5.315, 3.426, 5.777], "face": "(001)", "cells_in_the_ending": 1, "outer_planes_before_relaxing": "Ge, Ni at 0.6 Å, Ni at 1.3 Å, Ge at 1.9 Å", "on_the_relaxed_bare_face": "each element's outermost atom lies at a depth of 0.0 Å for Ge and 0.8 Å for Ni", "bare_work_function_eV": 4.55}, "film": {"formula": "Hf2Te", "space_group": "C2/m", "lattice_lengths_A": [15.157, 3.735, 10.036], "face": "(100)", "cells_in_the_ending": 1, "outer_planes_before_relaxing": "Hf₂Te, Te at 0.8 Å, Hf at 2.1 Å, Hf₂ at 2.5 Å", "on_the_relaxed_bare_face": "each element's outermost atom lies at a depth of 0.0 Å for Te and 0.3 Å for Hf", "note": "The lattice lengths are the unstrained crystal's, and the bare levels the strained film's.", "bare_work_function_eV": 4.11}, "fit": "3 cells of Hf₂Te(100) on 6 of NiGe(001), with [011] along [010], in 109.3 Å² and 168 atoms; the film is strained by +1.7% and −4.4% in the plane and +0.8% along its normal", "values": {"work_of_separation_J_per_m2": 2.09, "shortest_distance_across_A": 2.63, "contact_potential_eV": -0.44}, "standard_errors": {}, "definitions": {"work_of_separation_J_per_m2": "The energy to part the interface into two relaxed slabs, with the film still strained.", "shortest_distance_across_A": "The shortest distance between an atom of the substrate and one of the film.", "contact_potential_eV": "The film's work function less the substrate's, on the bare faces that join."}, "search": ["the learned potential PET-MAD, with D3's dispersion, relaxed 32 placings, and has a work of separation of 2.17 J/m² for this one", "NiGe ends, before relaxing and in one cell of its face, in Ge, Ni at 0.6 Å, Ni at 1.3 Å, Ge at 1.9 Å", "Hf₂Te ends, before relaxing and in one cell of its face, in Hf₂Te, Te at 0.8 Å, Hf at 2.1 Å, Hf₂ at 2.5 Å"], "other_endings": [], "bonding": "shortest distance across 2.63 Å (Hf–Ge, the film's atom first); contacts within 1.17 times their covalent radii and 0.7 Å of both atoms' shortest: Hf–Ge 10.1 per nm² at 2.63–3.41 Å, Hf–Ni 12.8 per nm² at 2.77–3.40 Å, Te–Ni 1.8 per nm² at 2.78–2.97 Å, Te–Ge 1.8 per nm² at 2.80–2.91 Å", "structure": {"cell_A": [[-10.277, 0.0, 0.0], [-3.426, -10.63, 0.0], [0.0, 0.0, 38.4]], "symbols": "Ge Ni Ni Ge Ge Ni Ni Ge Ge Ni Ni Ge Ge Ni Ni Ge Ge Ni Ni Ge Ge Ni Ni Ge Ge Ni Ni Ge Ge Ni Ni Ge Ge Ni Ni Ge Ge Ni Ni Ge Ge Ni Ni Ge Ge Ni Ni Ge Ge Ni Ni Ge Ge Ni Ni Ge Ge Ni Ni Ge Ge Ni Ni Ge Ge Ni Ni Ge Ge Ni Ni Ge Ge Ni Ni Ge Ge Ni Ni Ge Ge Ni Ni Ge Ge Ni Ni Ge Ge Ni Ni Ge Ge Ni Ni Ge Te Hf Hf Te Hf Hf Hf Hf Te Hf Hf Te Te Hf Hf Te Hf Hf Hf Hf Te Hf Hf Te Te Hf Hf Te Hf Hf Hf Hf Te Hf Hf Te Te Hf Hf Te Hf Hf Hf Hf Te Hf Hf Te Te Hf Hf Te Hf Hf Hf Hf Te Hf Hf Te Te Hf Hf Te Hf Hf Hf Hf Te Hf Hf Te", "substrate_atoms": 96, "positions_from_the_learned_potential_A": [[-9.42, -3.7, 6.7], [-7.71, -5.19, 7.25], [-7.7, -2.6, 7.83], [-9.42, -1.03, 8.35], [-7.7, -4.26, 9.45], [-9.42, -2.67, 10.03], [-9.42, -0.03, 10.67], [-7.71, -1.64, 11.31], [-9.38, -3.7, 12.33], [-7.63, -5.31, 13.0], [-7.66, -2.66, 13.59], [-9.39, -1.01, 14.1], [-7.6, -4.3, 15.34], [-9.37, -2.78, 15.55], [-9.42, -0.16, 16.35], [-7.7, -1.87, 16.87], [-5.99, -3.7, 6.7], [-4.28, -5.19, 7.25], [-4.28, -2.6, 7.83], [-5.99, -1.03, 8.35], [-4.28, -4.26, 9.45], [-5.99, -2.67, 10.03], [-5.99, -0.03, 10.67], [-4.28, -1.64, 11.31], [-6.01, -3.67, 12.27], [-4.4, -5.32, 12.93], [-4.3, -2.62, 13.55], [-6.01, -1.04, 14.25], [-4.29, -4.36, 15.11], [-5.77, -2.71, 15.88], [-6.13, -0.09, 16.51], [-4.23, -1.35, 17.02], [-9.42, -9.01, 6.7], [-7.71, -10.51, 7.25], [-7.7, -7.92, 7.83], [-9.42, -6.34, 8.35], [-7.7, -9.58, 9.45], [-9.42, -7.98, 10.03], [-9.42, -5.35, 10.67], [-7.71, -6.95, 11.31], [-9.39, -8.99, 12.3], [-7.73, -10.59, 12.99], [-7.69, -7.97, 13.63], [-9.4, -6.35, 14.16], [-7.7, -9.68, 15.35], [-9.2, -7.96, 15.86], [-9.68, -5.3, 16.34], [-7.86, -6.43, 17.09], [-2.56, -3.7, 6.7], [-11.13, -5.19, 7.25], [-0.85, -2.6, 7.83], [-2.57, -1.03, 8.35], [-11.13, -4.26, 9.45], [-2.57, -2.67, 10.03], [-2.57, -0.03, 10.67], [-0.86, -1.64, 11.31], [-2.61, -3.69, 12.29], [-11.12, -5.26, 12.88], [-0.88, -2.6, 13.52], [-2.59, -1.0, 14.23], [-11.29, -4.22, 15.13], [-2.81, -2.71, 15.78], [-2.37, -0.02, 16.61], [-0.84, -1.85, 16.64], [-5.99, -9.01, 6.7], [-4.28, -10.51, 7.25], [-4.28, -7.92, 7.83], [-5.99, -6.34, 8.35], [-4.28, -9.58, 9.45], [-5.99, -7.98, 10.03], [-5.99, -5.35, 10.67], [-4.28, -6.95, 11.31], [-6.03, -9.0, 12.29], [-4.31, -10.59, 12.92], [-4.31, -7.98, 13.52], [-6.01, -6.45, 14.4], [-4.35, -9.56, 15.25], [-6.33, -8.01, 16.28], [-5.78, -5.23, 16.65], [-4.29, -7.01, 16.95], [-12.84, -9.01, 6.7], [-11.13, -10.51, 7.25], [-11.13, -7.92, 7.83], [-2.57, -6.34, 8.35], [-11.13, -9.58, 9.45], [-12.85, -7.98, 10.03], [-2.57, -5.35, 10.67], [-11.13, -6.95, 11.31], [-12.84, -9.02, 12.3], [-11.08, -10.58, 12.93], [-11.11, -7.97, 13.57], [-2.59, -6.37, 14.01], [-11.11, -9.54, 15.31], [-2.66, -8.04, 15.58], [-2.59, -5.48, 16.28], [-11.17, -7.07, 16.67], [-6.39, -2.41, 31.7], [-3.74, -1.38, 31.57], [-2.17, -3.92, 31.32], [-9.83, -2.88, 30.9], [-6.37, -0.43, 29.56], [-4.61, -3.06, 29.19], [-1.9, -2.04, 29.01], [-10.42, -4.66, 28.66], [-6.94, -2.21, 27.34], [-4.4, -1.14, 26.65], [-2.8, -3.73, 26.62], [-10.4, -2.69, 26.52], [-6.95, -4.19, 24.05], [-4.28, -3.16, 23.96], [-2.68, -5.74, 23.92], [-10.4, -4.67, 23.28], [-6.94, -2.2, 21.91], [-5.19, -4.81, 21.5], [-2.46, -3.79, 21.41], [-9.87, -2.91, 21.08], [-6.41, -0.41, 19.67], [-5.17, -3.03, 18.86], [-2.29, -1.95, 18.87], [-10.95, -4.45, 18.91], [-8.67, -9.5, 31.7], [-6.02, -8.46, 31.57], [-1.03, -0.38, 31.32], [-12.11, -9.96, 30.9], [-8.66, -7.52, 29.56], [-6.9, -10.15, 29.19], [-4.18, -9.13, 29.01], [-9.28, -1.11, 28.66], [-9.23, -9.29, 27.34], [-6.69, -8.23, 26.65], [-1.66, -0.18, 26.62], [-12.69, -9.78, 26.52], [-5.81, -0.65, 24.05], [-6.56, -10.25, 23.96], [-1.53, -2.2, 23.92], [-9.27, -1.15, 23.28], [-9.22, -9.34, 21.95], [-4.07, -1.27, 21.44], [-1.33, -0.26, 21.38], [-12.1, -10.02, 21.13], [-8.73, -7.52, 19.79], [-7.37, -9.88, 18.8], [-4.48, -9.13, 18.65], [-9.82, -0.91, 19.06], [-7.53, -5.95, 31.7], [-4.88, -4.92, 31.57], [-3.31, -7.46, 31.32], [-10.97, -6.42, 30.9], [-7.52, -3.97, 29.56], [-5.75, -6.61, 29.19], [-3.04, -5.58, 29.01], [-11.56, -8.2, 28.66], [-8.08, -5.75, 27.34], [-5.54, -4.68, 26.65], [-3.95, -7.27, 26.62], [-11.55, -6.24, 26.52], [-8.09, -7.73, 24.05], [-5.42, -6.7, 23.96], [-3.82, -9.29, 23.92], [-11.55, -8.2, 23.25], [-8.08, -5.78, 21.96], [-6.38, -8.43, 21.48], [-3.66, -7.39, 21.39], [-11.02, -6.38, 21.09], [-7.6, -4.03, 19.76], [-6.1, -6.52, 19.09], [-3.33, -5.44, 18.93], [-12.13, -8.06, 19.09]], "relaxed_positions_A": [[-9.42, -3.7, 6.7], [-7.71, -5.19, 7.25], [-7.7, -2.6, 7.83], [-9.42, -1.03, 8.35], [-7.7, -4.26, 9.45], [-9.42, -2.67, 10.03], [-9.42, -0.03, 10.67], [-7.71, -1.64, 11.31], [-9.37, -3.69, 12.32], [-7.63, -5.32, 13.01], [-7.65, -2.65, 13.59], [-9.39, -1.0, 14.13], [-7.6, -4.27, 15.33], [-9.38, -2.78, 15.56], [-9.42, -0.19, 16.4], [-7.69, -1.93, 16.91], [-5.99, -3.7, 6.7], [-4.28, -5.19, 7.25], [-4.28, -2.6, 7.83], [-5.99, -1.03, 8.35], [-4.28, -4.26, 9.45], [-5.99, -2.67, 10.03], [-5.99, -0.03, 10.67], [-4.28, -1.64, 11.31], [-6.0, -3.67, 12.28], [-4.38, -5.31, 12.91], [-4.29, -2.61, 13.56], [-6.01, -1.01, 14.24], [-4.28, -4.39, 15.09], [-5.75, -2.69, 15.86], [-6.14, -0.11, 16.5], [-4.22, -1.33, 17.02], [-9.42, -9.01, 6.7], [-7.71, -10.51, 7.25], [-7.7, -7.92, 7.83], [-9.42, -6.34, 8.35], [-7.7, -9.58, 9.45], [-9.42, -7.98, 10.03], [-9.42, -5.35, 10.67], [-7.71, -6.95, 11.31], [-9.4, -8.99, 12.3], [-7.71, -10.59, 12.98], [-7.69, -7.97, 13.64], [-9.41, -6.34, 14.18], [-7.71, -9.68, 15.35], [-9.17, -7.95, 15.89], [-9.69, -5.29, 16.37], [-7.84, -6.39, 17.07], [-2.56, -3.7, 6.7], [-11.13, -5.19, 7.25], [-0.85, -2.6, 7.83], [-2.57, -1.03, 8.35], [-11.13, -4.26, 9.45], [-2.57, -2.67, 10.03], [-2.57, -0.03, 10.67], [-0.86, -1.64, 11.31], [-2.6, -3.69, 12.28], [-11.1, -5.27, 12.88], [-0.88, -2.6, 13.51], [-2.58, -1.0, 14.25], [-11.3, -4.21, 15.13], [-2.86, -2.73, 15.79], [-2.38, -0.01, 16.59], [-0.87, -1.87, 16.64], [-5.99, -9.01, 6.7], [-4.28, -10.51, 7.25], [-4.28, -7.92, 7.83], [-5.99, -6.34, 8.35], [-4.28, -9.58, 9.45], [-5.99, -7.98, 10.03], [-5.99, -5.35, 10.67], [-4.28, -6.95, 11.31], [-6.02, -8.99, 12.29], [-4.31, -10.6, 12.93], [-4.3, -7.98, 13.52], [-6.0, -6.47, 14.43], [-4.33, -9.55, 15.28], [-6.38, -8.06, 16.41], [-5.78, -5.16, 16.66], [-4.32, -6.96, 16.95], [-12.84, -9.01, 6.7], [-11.13, -10.51, 7.25], [-11.13, -7.92, 7.83], [-2.57, -6.34, 8.35], [-11.13, -9.58, 9.45], [-12.85, -7.98, 10.03], [-2.57, -5.35, 10.67], [-11.13, -6.95, 11.31], [-12.83, -9.01, 12.29], [-11.1, -10.59, 12.92], [-11.11, -7.97, 13.58], [-2.58, -6.36, 14.04], [-11.14, -9.53, 15.34], [-2.68, -8.02, 15.61], [-2.58, -5.45, 16.33], [-11.17, -7.09, 16.69], [-6.36, -2.41, 31.71], [-3.71, -1.37, 31.58], [-2.15, -3.92, 31.33], [-9.8, -2.87, 30.91], [-6.35, -0.43, 29.57], [-4.59, -3.06, 29.2], [-1.88, -2.04, 29.02], [-10.4, -4.65, 28.67], [-6.92, -2.2, 27.34], [-4.38, -1.14, 26.66], [-2.78, -3.72, 26.63], [-10.38, -2.69, 26.53], [-6.93, -4.19, 24.06], [-4.25, -3.15, 23.97], [-2.65, -5.74, 23.93], [-10.38, -4.67, 23.32], [-6.93, -2.16, 21.9], [-5.19, -4.79, 21.48], [-2.46, -3.78, 21.47], [-9.87, -2.92, 21.1], [-6.42, -0.38, 19.65], [-5.27, -3.03, 18.74], [-2.31, -1.92, 18.89], [-10.99, -4.45, 18.91], [-8.65, -9.49, 31.71], [-6.0, -8.46, 31.58], [-1.01, -0.37, 31.33], [-12.09, -9.96, 30.91], [-8.64, -7.51, 29.57], [-6.87, -10.15, 29.2], [-4.16, -9.12, 29.02], [-9.26, -1.11, 28.67], [-9.2, -9.29, 27.34], [-6.66, -8.22, 26.66], [-1.64, -0.18, 26.63], [-12.67, -9.78, 26.53], [-5.79, -0.64, 24.06], [-6.54, -10.24, 23.97], [-1.51, -2.2, 23.93], [-9.24, -1.16, 23.32], [-9.21, -9.32, 21.94], [-4.09, -1.26, 21.42], [-1.33, -0.28, 21.42], [-12.09, -10.04, 21.16], [-8.74, -7.48, 19.78], [-7.41, -9.83, 18.74], [-4.53, -9.13, 18.6], [-9.85, -0.9, 19.05], [-7.51, -5.95, 31.71], [-4.86, -4.92, 31.58], [-3.29, -7.46, 31.33], [-10.95, -6.42, 30.91], [-7.49, -3.97, 29.57], [-5.73, -6.6, 29.2], [-3.02, -5.58, 29.02], [-11.54, -8.2, 28.67], [-8.06, -5.75, 27.34], [-5.52, -4.68, 26.66], [-3.92, -7.27, 26.63], [-11.52, -6.23, 26.53], [-8.07, -7.73, 24.06], [-5.4, -6.7, 23.97], [-3.8, -9.28, 23.93], [-11.52, -8.21, 23.29], [-8.08, -5.77, 21.96], [-6.38, -8.41, 21.44], [-3.65, -7.38, 21.48], [-11.0, -6.39, 21.11], [-7.63, -4.0, 19.79], [-6.14, -6.47, 19.07], [-3.38, -5.46, 19.03], [-12.17, -8.06, 19.12]], "largest_force_eV_per_A": 0.026}, "run_times": ["structure search with the learned potential PET-MAD and D3 (168 atoms): 248 s on 16 vCPUs (AMD EPYC).", "r²SCAN+rVV10 relaxation of a slab in our DFT code, 3 runs (72 to 168 atoms): 145 to 780 s each on 16 vCPUs (AMD EPYC).", "r²SCAN+rVV10 single point of a slab in our DFT code (168 atoms): 604 s on 60 vCPUs (Intel Xeon).", "r²SCAN+rVV10 single point of a slab in our DFT code, 2 runs (72 to 96 atoms): 181 to 227 s each on 16 vCPUs (AMD EPYC, Intel Xeon)."]}